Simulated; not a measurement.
{"formula": "AgTiSnS4", "space_group": "Imma", "property": "lattice thermal conductivity", "of": {"temperature_K": 300}, "method": {"name": "harmonic phonons by finite displacements in r²SCAN", "program": "Our DFT code for the forces and phonopy 4.13 for the interpolation, with our own scripts for the force constants and sums", "known_error": "In our tests of r²SCAN, 11 of 136 crystals with a measured structure had an imaginary mode, and in 7 crystals whose lowest mode was at 20i to 73i cm⁻¹, VASP's lay within 9 cm⁻¹ of it."}, "notes": ["The electrons are smeared by 0.15 eV, which weakens any anomaly that comes from the Fermi surface.", "The k-points can move a metal's low modes far: in our tests a denser mesh raised one by half in one metal, and made a large imaginary one real in another.", "The spectrum is that of this magnetic state, and weak moments that the real metal lacks could hide an instability.", "Wavevectors q are in the reciprocal axes of the conventional cell.", "The values leave out spin–orbit coupling."], "caution": "Some of these results are doubtful; see the notes after them.", "values": {"conductivity_W_per_m_K": null}, "structure": {"cell": {"a": 7.266, "b": 7.645, "c": 10.758}, "sites": [["Ag", "4e", 0, 0.25, 0.637], ["Ti", "4c", 0.25, 0.25, 0.25], ["Sn", "4a", 0, 0, 0], ["S", "8h", 0, 0.0282, 0.2425], ["S", "8i", 0.2473, 0.25, 0.0242]], "relaxed_in": "r²SCAN", "starting_structure": "a calculated one, made by putting other elements into a structure from the Materials Project or the Crystallography Open Database and relaxing it with the learned potential PET-OMat"}, "ground_state": {"method": "r²SCAN", "program": "our DFT code", "energy_above_hull_meV_per_atom": 0, "magnetic_order": "antiferromagnetic"}, "notes_on_the_results": {"notes": ["No conductivity was calculated, since the Boltzmann equation needs every phonon to be real.", "The imaginary modes weren't calculated again with more k-points, although too few can make one where the bands are steep.", "There are imaginary modes at 2 of the 5 wavevectors that were calculated. The lowest calculated mode is 229i cm⁻¹ at the zone-boundary point q = (0, 0, 1). It has 66% of its kinetic energy on S and 34% on Ti. So in r²SCAN the crystal would distort at 0 K, but that functional can invent such a mode in a magnetic metal. In our test it gave a stable ferromagnet (hcp Co) a mode of about 250i cm⁻¹ in two codes, where PBEsol has a real one at 266 cm⁻¹.", "The remaining notes are on the crystal's structure and ground state.", "Only some starts reach its moments, and DFT often gives such a metal moments that the real one lacks, so this one's may not be real."]}, "run_times": {"this_property": ["Our DFT code, r²SCAN single point, 65 runs (spin-polarised): from 43 s (28 atoms, 64 k-points) to 4.5 min (56 atoms, 32 k-points) on 16 vCPUs (AMD EPYC), summing to 2.9 h.", "phonopy, phonon spectrum and thermal properties from given force constants (14 atoms): 2 s on 4 vCPUs (AMD EPYC).", "phonopy, phonon density of states from given force constants (14 atoms): 2 s on 4 vCPUs (AMD EPYC).", "Together these used 46 vCPU-hours."]}}